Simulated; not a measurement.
{"formula": "CaAuZn4", "space_group": "Cmcm", "property": "Bader charges", "method": {"name": "r²SCAN, with Bader's analysis of the density", "program": "our DFT code", "known_error": "In our tests on over 100 crystals, our DFT code's and VASP's mean charges of an element differed by 0.01 e in the median, and by about 0.3 e at most, in perchlorates, where our DFT code's match a calculation with all the electrons."}, "notes": ["Sites are numbered by element in the order of the structure's list, and are given only where an element's atoms differ by 0.05 e or more.", "A Bader charge is not an oxidation state: in a salt it's usually smaller, and in an alloy it also counts how the atoms share the space.", "Our own script averages the atoms' charges, and gives any maximum of the density on a bond between two like atoms of a non-metal or metalloid to those atoms.", "Electrons between the atoms, as in an electride, count as an atom's unless the density has a maximum there.", "The values leave out spin–orbit coupling."], "structure": {"cell": {"a": 4.228, "b": 15.743, "c": 6.615}, "sites": [["Ca", "4c", 0, 0.3769, 0.25], ["Au", "4c", 0, 0.7331, 0.25], ["Zn", "4a", 0, 0, 0], ["Zn", "4c", 0, 0.5674, 0.25], ["Zn", "8f", 0, 0.1648, 0.0598]], "relaxed_in": "r²SCAN", "starting_structure": "a calculated one from the Alexandria database"}, "values": {"mean_charges_e": {"Ca": 1.39, "Au": -1.11, "Zn": -0.07}, "charges_of_unlike_sites_e": {"Zn1": -0.3, "Zn2": -0.1, "Zn3": 0.06}, "mean_basin_volumes_Å3": {"Ca": 13.7, "Au": 24.9, "Zn": 17.9}}, "ground_state": {"method": "r²SCAN", "program": "our DFT code", "energy_above_hull_meV_per_atom": 122, "magnetic_order": "none"}, "run_times": {"this_property": ["Our DFT code, r²SCAN single point with Bader charges (12 atoms, 384 k-points): 48 s on 4 vCPUs (Intel Xeon)."]}}